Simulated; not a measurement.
{"formula": "Ca3Pt2Zn2P4", "space_group": "P-3m1", "property": "electric field gradients and quadrupole couplings", "method": {"name": "r²SCAN", "program": "dft", "known_error": "In our tests on 74 crystals, 83 quadrupole couplings of various elements lay typically 10% from the measured ones, and within 25% four times in five, though small ones can be far off."}, "notes": ["The gradients are for atoms at rest. Vzz is the tensor's principal value of largest size. A coupling is the size of eQVzz/h, for the isotope's tabulated quadrupole moment Q (Stone, IAEA, INDC(NDS)-0833, 2021). A site's number counts its element's sites in the structure's order.", "Spin–orbit coupling is left out, which can move the gradients at and beside Pt. In our tests it moved some heavy elements' by next to nothing, and Bi's in Bi₂Se₃ by over half."], "structure": {"cell": {"a": 4.026, "c": 15.33}, "sites": [["Ca", "1a", 0, 0, 0], ["Ca", "2c", 0, 0, 0.2773], ["Pt", "2d", "1/3", "2/3", 0.1372], ["Zn", "2d", "1/3", "2/3", 0.5591], ["P", "2d", "1/3", "2/3", 0.3953], ["P", "2d", "1/3", "2/3", 0.8587]], "relaxed_in": "r²SCAN", "starting_structure": "a calculated one, made by putting other elements into a structure from the Materials Project or the Crystallography Open Database and relaxing it with the learned potential PET-OMat"}, "values": {"sites": {"Ca1": {"Vzz_1e21_V_per_m2": -0.99, "asymmetry": 0.0, "isotope": "43Ca", "quadrupole_coupling_size_MHz": 0.976, "highest_NQR_line_MHz": 0.209}, "Ca2": {"Vzz_1e21_V_per_m2": -0.54, "asymmetry": 0.0, "isotope": "43Ca", "quadrupole_coupling_size_MHz": 0.531, "highest_NQR_line_MHz": 0.114}, "Pt": {"Vzz_1e21_V_per_m2": null}, "Zn": {"Vzz_1e21_V_per_m2": 1.1, "asymmetry": 0.0, "Vzz_axis": "along c (towards a neighbouring P)", "isotope": "67Zn", "quadrupole_coupling_size_MHz": 3.25, "highest_NQR_line_MHz": 0.974}, "P1": {"Vzz_1e21_V_per_m2": -0.89, "asymmetry": 0.0}, "P2": {"Vzz_1e21_V_per_m2": -2.23, "asymmetry": 0.0}}}, "ground_state": {"method": "r²SCAN", "program": "dft", "energy_above_hull_meV_per_atom": 23, "magnetic_order": "none"}, "notes_on_the_results": {"notes": ["In 10²¹ V/m², Vzz comes out as +24.5 (asymmetry 0.00) at Pt. That isn't given as a value, since it's what is left of large parts that cancel, on which our codes have disagreed.", "At Ca1, Ca2, P1 and P2, a coarser mesh of k-points may change the gradient by up to a quarter, or by 0.04 × 10²¹ V/m² where it is small."]}, "run_times": {"this_property": ["r²SCAN single point with electric field gradients (11 atoms, 972 k-points): 12 s on 16 vCPUs (AMD EPYC).", "r²SCAN single point with electric field gradients (11 atoms, 576 k-points): 21 s on 4 vCPUs (AMD EPYC).", "Together these used 4.6 vCPU-minutes."]}}